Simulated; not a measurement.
{"material": "Al(111) on Nb-ended NbB₂(0001) (aluminium diboride structure)", "family": "metal films on borides", "design": {"metal": "Al(111)", "substrate": "NbB2(0001):Nb"}, "interface": "Al(111) on Nb-ended NbB₂(0001) (aluminium diboride structure)", "metal_structure": "fcc", "model": "A clean film on a clean face, at 0 K. It is strained to a common cell with at least six of its atoms to a layer, and never to a smaller one or a multiple of that, even where the two lattices match, so it usually meets the face at many different sites. The work of adhesion is the work to part them, or twice the metal's surface energy if that is less. The contact angle follows from it by the Young–Dupré equation.", "method": "r²SCAN+rVV10 with PAW at 450 eV, in the DFT code. The learned potential PET-MAD searched for the face's reconstruction and the film's placing, and DFT relaxed the lowest that it found, with the ceramic's lower half held and the film's outer layers rigid. There is no dipole correction. Each material's crystal and surface energy, and an insulator's band edges, were calculated once beforehand, and aren't among this design's timed runs.", "check_against_measurements": {"summary": "The work of adhesion was compared with published wetting, mostly read at second hand (Samsonov 1973, Passerone 2006 and 2007, and others). Nearly all is of liquid drops, whose works were divided by 0.78, the median ratio of the liquids' measured tensions to the calculated surface energies. On 18 pairs, changes were 1.21 J/m² off, against 1.36 for predicting none. All 18 were calculated to wet fully, though 13 were measured at over 90°, perhaps on oxidised faces. Each value is then twice the metal's surface energy, whatever the substrate. With one disputed pair, Cu on TiB₂, the method is no better than predicting no change. The height is unchecked. Those pairs are all on TiB₂, ZrB₂ and HfB₂, so the other borides are unchecked, as are films of Sb, Bi and compounds.", "properties": {"work of adhesion": {"bar": "missed, with an error in a change of 1.21 J/m² where at most 0.45 was allowed, and 55% of signs right where 80% were needed", "least_change_taken_as_resolved": "1.3 J/m²"}}}, "known_limit": "The work to part is the strained film's, while the metal's surface energy is the unstrained one. The contact angle, the cap on the work of adhesion and any interface energy therefore mix the two, and may be biased where the strain changes the film's area by over 5%, as it does in this cell. The size of that bias wasn't calculated.", "work_of_adhesion_J_per_m2": 2.06, "work_to_part_J_per_m2": 4.05, "work_to_part_before_sides_relax_J_per_m2": 4.34, "work_to_part_by_PET_MAD_J_per_m2": 3.67, "contact_angle_degrees": 0, "metal_surface_energy_J_per_m2": 1.03, "ceramic_surface_energy_mean_of_both_faces_J_per_m2": 3.32, "first_layer_above_highest_ceramic_atom_angstrom": 2.28, "first_layer_to_nearest_ceramic_atom": {"Al–B": {"least_angstrom": 3.85, "mean_angstrom": 4.05}, "Al–Nb": {"least_angstrom": 2.66, "mean_angstrom": 2.72}}, "area_angstrom2": 58.2, "film_principal_strains": [-0.0309, -0.0309], "angle_as_laid_between_film_shortest_in_plane_bond_and_face_shortest_repeat_degrees": 19.1, "k_mesh": [4, 4, 1], "structure_relaxed_by_PET_MAD": {"cell_angstrom": [[-6.199, -5.369, 0.0], [1.55, -8.053, 0.0], [0.0, 0.0, 28.632]], "elements": ["B", "B", "B", "B", "B", "B", "B", "B", "B", "B", "B", "B", "B", "B", "Nb", "Nb", "Nb", "Nb", "Nb", "Nb", "Nb", "B", "B", "B", "B", "B", "B", "B", "B", "B", "B", "B", "B", "B", "B", "Nb", "Nb", "Nb", "Nb", "Nb", "Nb", "Nb", "B", "B", "B", "B", "B", "B", "B", "B", "B", "B", "B", "B", "B", "B", "Nb", "Nb", "Nb", "Nb", "Nb", "Nb", "Nb", "Al", "Al", "Al", "Al", "Al", "Al", "Al", "Al", "Al", "Al", "Al", "Al", "Al", "Al", "Al", "Al", "Al", "Al", "Al", "Al", "Al", "Al", "Al", "Al", "Al", "Al", "Al", "Al", "Al", "Al", "Al", "Al", "Al", "Al", "Al", "Al"], "positions_angstrom": [[-3.1, -8.948, 5.5], [-4.65, -6.264, 5.5], [-1.55, -6.264, 5.5], [-3.1, -3.58, 5.5], [-0.0, -3.58, 5.5], [-0.0, -8.948, 5.5], [-4.65, -11.633, 5.5], [-1.55, -9.843, 5.5], [-3.1, -7.159, 5.5], [0.0, -7.159, 5.5], [-1.55, -4.474, 5.5], [-4.65, -9.843, 5.5], [0.0, -1.79, 5.5], [-4.65, -4.474, 5.5], [-3.1, -10.738, 7.157], [-4.65, -8.054, 7.157], [-1.55, -8.054, 7.157], [-3.1, -5.369, 7.157], [0.0, -5.369, 7.157], [-1.55, -2.685, 7.157], [0.0, -0.0, 7.157], [-3.1, -8.948, 8.788], [-4.65, -6.264, 8.788], [-1.55, -6.264, 8.788], [-3.1, -3.579, 8.788], [0.0, -3.579, 8.788], [0.0, -8.948, 8.788], [-4.65, -11.633, 8.788], [-1.55, -9.843, 8.788], [-3.1, -7.158, 8.788], [0.0, -7.158, 8.788], [-1.55, -4.474, 8.788], [-4.65, -9.843, 8.788], [0.0, -1.79, 8.788], [-4.65, -4.474, 8.788], [-3.103, -10.733, 10.459], [-4.653, -8.054, 10.458], [-1.544, -8.049, 10.458], [-3.095, -5.37, 10.458], [0.002, -5.368, 10.456], [-1.548, -2.688, 10.458], [0.002, 0.007, 10.458], [-3.106, -8.936, 12.142], [-4.649, -6.262, 12.11], [-1.535, -6.264, 12.161], [-3.105, -3.588, 12.141], [-0.008, -3.591, 12.164], [0.013, -8.946, 12.143], [-4.654, -11.618, 12.166], [-1.549, -9.84, 12.107], [-3.094, -7.164, 12.145], [0.012, -7.145, 12.164], [-1.544, -4.487, 12.162], [-4.665, -9.838, 12.166], [-0.008, -1.788, 12.143], [-4.645, -4.463, 12.145], [-3.08, -10.675, 13.695], [-4.685, -8.007, 13.702], [-1.507, -8.092, 13.694], [-3.115, -5.418, 13.7], [-0.002, -5.373, 13.793], [-1.605, -2.699, 13.692], [0.06, 0.009, 13.704], [-2.11, -6.924, 16.011], [-2.432, -4.281, 16.019], [-1.534, -9.82, 15.948], [0.013, -5.328, 16.531], [-0.307, -2.687, 16.015], [0.305, -7.977, 16.03], [-4.041, -9.128, 16.032], [-4.633, -6.242, 15.981], [-3.753, -11.765, 16.025], [-2.581, -8.618, 18.36], [-3.094, -5.934, 18.431], [-2.042, -11.308, 18.36], [-0.532, -6.866, 18.546], [-1.043, -4.091, 18.546], [0.016, -9.494, 18.36], [-4.584, -10.406, 18.547], [-5.151, -7.707, 18.429], [-4.11, -13.093, 18.434], [-3.084, -10.103, 20.829], [-3.601, -7.418, 20.829], [-4.117, -4.734, 20.829], [-1.018, -8.313, 20.829], [-1.534, -5.629, 20.829], [-2.051, -2.944, 20.829], [1.049, -6.524, 20.829], [0.532, -3.839, 20.829], [0.016, -1.155, 20.829], [-2.051, -7.12, 23.132], [-2.567, -4.436, 23.132], [-1.534, -9.804, 23.132], [0.016, -5.33, 23.132], [-0.501, -2.646, 23.132], [0.532, -8.015, 23.132], [-4.117, -8.91, 23.132], [-4.634, -6.225, 23.132], [-3.601, -11.594, 23.132]]}, "structure_relaxed_by_DFT": {"cell_angstrom": [[-6.199, -5.369, 0.0], [1.55, -8.053, 0.0], [0.0, 0.0, 28.632]], "elements": ["B", "B", "B", "B", "B", "B", "B", "B", "B", "B", "B", "B", "B", "B", "Nb", "Nb", "Nb", "Nb", "Nb", "Nb", "Nb", "B", "B", "B", "B", "B", "B", "B", "B", "B", "B", "B", "B", "B", "B", "Nb", "Nb", "Nb", "Nb", "Nb", "Nb", "Nb", "B", "B", "B", "B", "B", "B", "B", "B", "B", "B", "B", "B", "B", "B", "Nb", "Nb", "Nb", "Nb", "Nb", "Nb", "Nb", "Al", "Al", "Al", "Al", "Al", "Al", "Al", "Al", "Al", "Al", "Al", "Al", "Al", "Al", "Al", "Al", "Al", "Al", "Al", "Al", "Al", "Al", "Al", "Al", "Al", "Al", "Al", "Al", "Al", "Al", "Al", "Al", "Al", "Al", "Al", "Al"], "positions_angstrom": [[-3.1, -8.948, 5.5], [-4.65, -6.264, 5.5], [-1.55, -6.264, 5.5], [-3.1, -3.58, 5.5], [-0.0, -3.58, 5.5], [-0.0, -8.948, 5.5], [-4.65, -11.633, 5.5], [-1.55, -9.843, 5.5], [-3.1, -7.159, 5.5], [0.0, -7.159, 5.5], [-1.55, -4.474, 5.5], [-4.65, -9.843, 5.5], [0.0, -1.79, 5.5], [-4.65, -4.474, 5.5], [-3.1, -10.738, 7.157], [-4.65, -8.054, 7.157], [-1.55, -8.054, 7.157], [-3.1, -5.369, 7.157], [0.0, -5.369, 7.157], [-1.55, -2.685, 7.157], [0.0, -0.0, 7.157], [-3.1, -8.948, 8.788], [-4.65, -6.264, 8.788], [-1.55, -6.264, 8.788], [-3.1, -3.579, 8.788], [0.0, -3.579, 8.788], [0.0, -8.948, 8.788], [-4.65, -11.633, 8.788], [-1.55, -9.843, 8.788], [-3.1, -7.158, 8.788], [0.0, -7.158, 8.788], [-1.55, -4.474, 8.788], [-4.65, -9.843, 8.788], [0.0, -1.79, 8.788], [-4.65, -4.474, 8.788], [-3.102, -10.737, 10.431], [-4.651, -8.054, 10.433], [-1.548, -8.051, 10.43], [-3.096, -5.369, 10.433], [0.0, -5.368, 10.429], [-1.548, -2.686, 10.43], [-0.001, 0.003, 10.433], [-3.102, -8.94, 12.109], [-4.648, -6.262, 12.084], [-1.536, -6.261, 12.122], [-3.101, -3.583, 12.108], [-0.004, -3.588, 12.122], [0.007, -8.944, 12.11], [-4.654, -11.62, 12.122], [-1.549, -9.841, 12.08], [-3.094, -7.16, 12.111], [0.008, -7.147, 12.122], [-1.543, -4.483, 12.122], [-4.659, -9.841, 12.122], [-0.003, -1.79, 12.11], [-4.648, -4.467, 12.111], [-3.088, -10.687, 13.662], [-4.683, -8.021, 13.671], [-1.512, -8.081, 13.664], [-3.105, -5.408, 13.67], [0.003, -5.37, 13.772], [-1.593, -2.698, 13.659], [0.044, 0.016, 13.672], [-2.136, -6.973, 16.014], [-2.442, -4.296, 16.01], [-1.538, -9.826, 15.926], [0.01, -5.337, 16.473], [-0.329, -2.667, 16.009], [0.321, -7.992, 16.018], [-4.046, -9.113, 16.021], [-4.64, -6.242, 15.946], [-3.713, -11.761, 16.018], [-2.586, -8.621, 18.37], [-3.091, -5.941, 18.436], [-2.038, -11.309, 18.377], [-0.523, -6.862, 18.518], [-1.036, -4.107, 18.519], [0.018, -9.495, 18.376], [-4.598, -10.404, 18.516], [-5.158, -7.71, 18.43], [-4.107, -13.09, 18.436], [-3.085, -10.107, 20.838], [-3.602, -7.423, 20.838], [-4.118, -4.738, 20.838], [-1.018, -8.317, 20.838], [-1.535, -5.633, 20.838], [-2.052, -2.949, 20.838], [1.048, -6.528, 20.838], [0.531, -3.843, 20.838], [0.015, -1.159, 20.838], [-2.052, -7.124, 23.141], [-2.568, -4.44, 23.141], [-1.535, -9.809, 23.141], [0.015, -5.335, 23.141], [-0.502, -2.65, 23.141], [0.531, -8.019, 23.141], [-4.118, -8.914, 23.141], [-4.635, -6.23, 23.141], [-3.602, -11.598, 23.141]]}, "work_of_adhesion_is_capped": "The calculated work to part is larger than the metal's own work of cohesion, so the work of adhesion is the latter. The work to part is the interface's, and a margin of under about 0.1 J/m² doesn't settle which would break first.", "run_times": ["search of a film's placings with PET-MAD (99 atoms): 66 s on 16 vCPUs (AMD EPYC).", "r²SCAN+rVV10 relaxation of a slab, 5 runs (36 to 99 atoms): 28 to 109 s each on 16 vCPUs (AMD EPYC)."]}